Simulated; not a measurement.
{"formula": "CdCrF6", "space_group": "R-3", "property": "effective masses", "method": {"name": "r²SCAN+U without spin–orbit coupling or phonons, as the bare bands' conductivity masses, averaged over each edge's carriers at 300 K", "program": "The DFT code and BoltzTraP2 26.3.1"}, "notes": ["A carrier's mass is the harmonic mean over directions.", "The distance to the next band is the least at one k-point, among the states within 0.1 eV of the edge.", "A density-of-states mass is that of one band with both spins which would hold as many carriers.", "The moments are held in their order, which a real crystal may have lost at 300 K. Another order, even of nearly the same energy, can halve or double a heavy mass.", "These masses can depend strongly on the U, and with the same U two codes differed by a quarter in one of our tests. Real carriers in such a crystal may hop as small polarons, which are left out.", "Coordinates of k are in the reciprocal axes of the conventional cell.", "The remaining notes are on the crystal's structure and ground state.", "In our tests on five chlorides and bromides, the gap in r²SCAN with a U was up to 1.5 eV too narrow. We have tested no fluoride, whose gap may be several eV too narrow.", "r²SCAN+U can choose the wrong magnetic order, or give one to a crystal that really has none."], "caution": "Some of these results are doubtful; see the notes after them.", "structure": {"cell": {"a": 5.117, "c": 14.096}, "sites": [["Cd", "3a", 0, 0, 0], ["Cr", "3b", 0, 0, 0.5], ["F", "18f", -0.0015, 0.2898, 0.4247]], "relaxed_in": "r²SCAN+U (U = 1 eV on Cr)", "starting_structure": "a measured one from the Crystallography Open Database"}, "values": {"electron_mass_mₑ": 17, "electron_masses_by_direction_mₑ": {"in the ab plane": 18, "along c": 15}, "electron_density_of_states_mass_mₑ": 8.2, "effective_density_of_conduction_states_at_300_K_per_cm3": 5.9e+20, "conduction_bottom_at": "Γ", "distance_to_the_next_conduction_band_of_its_spin_eV": 2.61, "distance_to_the_conduction_bottom_of_the_other_spin_eV": 1.54, "hole_mass_mₑ": 8.6, "hole_masses_by_direction_mₑ": {"in the ab plane": 7.4, "along c": 13}, "hole_density_of_states_mass_mₑ": 12, "effective_density_of_valence_states_at_300_K_per_cm3": 1.1e+21, "valence_top_at": "zone-boundary point k = (0, 0.5, 1)", "distance_to_the_next_valence_band_of_its_spin_eV": 0.0, "distance_to_the_valence_top_of_the_other_spin_eV": 1.28}, "ground_state": {"method": "r²SCAN+U", "program": "dft", "energy_above_hull_meV_per_atom": 0, "magnetic_order": "ferromagnetic", "kind_of_order_is_decided_in_this_method": false}, "notes_on_the_results": {"notes": ["The gap of these bands, 1.08 eV, is well under HSE06's, 3.14, but HSE06 can overstate the gaps of such compounds, so either may be the nearer.", "The remaining notes are on the crystal's structure and ground state.", "The magnetic order is undecided, since the lowest states are too close to rank with confidence.", "The gap depends on the order: in r²SCAN+U and on the same k-points, another state, with opposed spins and no net moment, has a gap that is 0.11 eV wider."], "on_the_method": {"known_error": "We have no test on magnets or on bands as narrow as its electrons' and holes', whose masses depend strongly on the functional and the U, and whose real carriers often hop as small polarons."}}, "run_times": {"this_property": ["r²SCAN+U single point with band energies, 5 runs (8 atoms, 8×8×8 k-mesh, spin-polarised): from 8 s (bands at 78 k-points) to 16 s (bands at 320 k-points) on 16 vCPUs (AMD EPYC), summing to 65 s.", "BoltzTraP2, band interpolation and Boltzmann transport (8 atoms, 3 bands, 509 irreducible k-points): 7 s on 4 vCPUs (Intel Xeon).", "Together these used 18 vCPU-minutes."]}}